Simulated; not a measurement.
{"formula": "Li3PuCl7", "space_group": "Cm", "property": "refractive index and optical absorption", "method": {"name": "r²SCAN+rVV10 by independent particles, moved to HSE06's gap, without excitons, local fields, phonons or spin–orbit coupling", "program": "dft", "known_error": "We have no test on magnets, and in our tests on 54 other crystals with direct gaps over 1.2 eV, it missed the refractive index measured below the gap by 3% on average."}, "notes": ["Spin–orbit coupling, which is left out, splits a partly filled f shell, and may change the gap and this spectrum markedly.", "The onsets share the error of HSE06's gap. We have no test on such magnets, and in our tests on four magnetic dioxides of actinides HSE06 missed the measured gap by 0.3 eV on average.", "The remaining notes are on the crystal's structure and ground state.", "A partly filled 5f shell has several states in r²SCAN, and a calculation can end in one that is up to 0.1 eV per atom above the lowest, with another gap and another ranking of the magnetic orders.", "r²SCAN puts the filled 5f levels of plutonium too high and the empty ones too low, so the real gap may be much wider than r²SCAN's, as it was by 1.5 to 2 eV in our tests of three dioxides.", "r²SCAN+rVV10 can choose the wrong magnetic order, or give one to a crystal that really has none."], "caution": "Some of these results are doubtful; see the notes after them.", "structure": {"cell": {"a": 12.051, "b": 7.702, "c": 8.752, "beta": 139.44}, "sites": [["Li", "2a", 0, 0, 0], ["Li", "4b", 0.0373, 0.2747, 0.6574], ["Pu", "2a", 0.5896, 0, 0.191], ["Cl", "2a", 0.4814, 0, 0.7853], ["Cl", "2a", 0.5868, 0, 0.4883], ["Cl", "2a", 0.9492, 0, 0.6721], ["Cl", "4b", 0.2428, 0.219, 0.2522], ["Cl", "4b", 0.355, 0.2461, 0.9802]], "relaxed_in": "r²SCAN+rVV10", "starting_structure": "a calculated one from the Alexandria database"}, "values": {"refractive_index_at_long_wavelengths": 1.82, "electronic_permittivity": 3.32, "refractive_index_at_589_nm": 1.93, "refractive_index_at_589_nm_by_polarisation": {"at 28° from a": 1.89, "along b": 1.94, "at 21° from c": 1.96}, "birefringence_at_long_wavelengths": 0.037, "birefringence_at_589_nm": 0.076, "abbe_number": null, "onset_of_direct_absorption_at_1_per_μm_eV": 2.34, "onset_above_band_gap_eV": 0.11, "onset_of_direct_absorption_at_10_per_μm_eV": 3.39, "direct_absorption_at_589_nm_per_μm": 0, "efficiency_of_an_ideal_solar_cell_0.5_μm_thick_by_direct_absorption_percent": 14.2}, "ground_state": {"method": "r²SCAN+rVV10", "program": "dft", "energy_above_hull_meV_per_atom": 59, "magnetic_order": "ferromagnetic", "kind_of_order_is_decided_in_this_method": false}, "notes_on_the_results": {"notes": ["Every transition is moved up by 1.23 eV, which makes the least direct gap 2.30 eV, as in HSE06. The band gap in HSE06 is 2.23 eV, and without phonons nothing is absorbed between the two.", "The transition across r²SCAN+rVV10's least direct gap, at Γ, is weak: its Kane energy 2|p|²/m is 0.03 eV, as a mean over polarisations. No transition at that point up to 3.0 eV higher has a mean Kane energy of 1 eV.", "Some polarisation reaches 1 per μm at 2.30 eV, and at 2.55 eV all of them do, a spread of 0.25 eV. The first polarisation lies nearly perpendicular to the ab plane and the last at 16° from a, 79° apart.", "Up to 9 eV, the mean ε₂, smoothed by 0.1 eV, has peaks of 1.1 at 3.1 eV, 1.4 at 5.1 eV, 1.5 at 6.8 eV and 1.6 at 7.8 eV.", "The mean index rises by 0.1373 from 656 to 486 nm, for an Abbe number of 6.8, which doesn't count, since the crystal absorbs at or near those wavelengths.", "Sunlight (AM1.5G) offers 10.0 mA/cm² above the band gap of 2.23 eV, of which a film 500 nm thick on a mirror, with no reflection at its front, absorbs 8.0 by direct transitions. With only the radiative loss of a perfect absorber with that gap, a film's efficiency would be 14.2%. That is as uncertain as the absorption near the edge.", "The shift exceeds the gap that it corrects, so the strength of the absorption near the edge is uncertain. Where that absorption is strong, the index is uncertain too, even at long wavelengths. In a magnet one shift for all transitions is crude, and those within an ion's own shell, which colour many such crystals, are missing. With Pu, spin–orbit coupling could lower the edge by anything from almost nothing to about 1.2 eV, and no value from this spectrum is corrected for that. If p, d or f levels of Pu form a band edge, spin–orbit coupling mixes them, which can brighten a weak or forbidden transition, though not one that parity forbids, and can shrink the spread between polarisations. r²SCAN+rVV10 misplaces the f levels of Pu, so the transitions from or to them are unreliable.", "The remaining notes are on the crystal's structure and ground state.", "The crystal's relaxation moved far from the starting structure.", "The ground state's moments on plutonium are the spins alone, without the orbital moments that spin–orbit coupling brings. The real moments on plutonium, and their order, may be quite different, or they may vanish.", "The magnetic order is undecided, since the lowest states are too close to rank with confidence.", "The gap depends on the order: in r²SCAN+rVV10 and on the same k-points, another state, with opposed spins and no net moment, has a gap that is 0.08 eV wider."]}, "run_times": {"this_property": ["HSE06 single point with band energies, 2 runs (11 atoms, 3×3×3 k-mesh, bands at 5 k-points, spin-polarised): 3.9 to 18 min each on 16 vCPUs (Intel Xeon).", "PBEsol+U single point, 2 runs (11 atoms, 12 k-points, spin-polarised): 13 to 30 s each on 4 vCPUs (Intel Xeon).", "PBEsol+U search for the lowest filling of the orbitals (11 atoms, 12 k-points, spin-polarised, light settings): 1.9 min on 4 vCPUs (Intel Xeon).", "r²SCAN+rVV10 single point with independent-particle optics, 2 runs (11 atoms, 150 k-points, spin-polarised): 2.0 min (1 k-point for the optics, 29 empty bands) and 5.5 min (61 empty bands, k·p interpolation between the k-points) on 16 vCPUs (Intel Xeon).", "Together these used 8.0 vCPU-hours."]}}